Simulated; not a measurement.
{"formula": "Cu2HgGeS4", "space_group": "I-42m", "property": "point defect", "of": {"defect": "Cu on Hg's site"}, "method": {"name": "DD-RSH-CAM supercell at one k-point, with the atoms held where r²SCAN left them after a search in PBEsol, and corrected for its size", "program": "VASP 6.6.1, with our DFT code for the band gap and the permittivities, our DFT code for the step to the valence-band top, and pydefect 0.10.1 for the correction", "known_error": "This sort of defect wasn't checked systematically, but donors' levels deeper than 0.1 eV were 0.4 eV from measured ones on average, and anion vacancies' 0.2 eV. Any check of this hybrid's levels against measurement, here or in the notes, used r²SCAN's step from the supercell's highest filled level to the valence-band top. None was repeated with the hybrid's own step, which is used here. That step is calculated in our DFT code, and is taken to be the same in VASP."}, "notes": ["Those differ slightly, which adds to the error of any difference between the runs, and can by itself fail a check.", "Charges from +1 to −3 were calculated, in a supercell of 48 atoms whose images lie 10.2 Å apart. There, at one mean-value k-point, away from Γ, VASP relaxed 13 defect structures with PBEsol, and then, with r²SCAN, the best at each charge that the defect held. A relaxation stops, often at its first step in the second functional, once it is predicted to gain under 4 meV more in the first or 8 meV in the second, and that gain is counted. One that runs out of steps may have up to 50 meV left. The size correction (after Kumagai and Oba) uses a static permittivity of 12.3 to 15.0 by axis, from our DFT code's perturbation theory with r²SCAN. That functional gives this crystal a direct gap of only 0.31 eV, so the permittivity is a rough one, from a coarse k-mesh that avoids the points of high symmetry.", "Where Cu has a partly filled d or f shell, its levels are less sure, since its structures and spins are r²SCAN's, and a hybrid too can misplace such a shell.", "The remaining notes are on the crystal's structure and ground state.", "The ground state's two gaps alone don't show whether spin–orbit coupling has inverted the bands.", "r²SCAN puts Cu's and Ag's filled d levels too high, so such a compound's gap is typically 0.6 to 1.1 eV too narrow, and can close."], "caution": "Some of these results are doubtful; see the notes after them.", "structure": {"cell": {"a": 5.507, "c": 10.492}, "sites": [["Cu", "4d", 0, 0.5, 0.25], ["Hg", "2a", 0, 0, 0], ["Ge", "2b", 0, 0, 0.5], ["S", "8i", 0.2251, 0.2251, 0.365]], "relaxed_in": "r²SCAN", "starting_structure": "a measured one from the Crystallography Open Database"}, "values": {"host_band_gap_eV": 1.44, "stable_charges": [0, -1], "transition_levels": [{"charges": "0/-1", "above_valence_band_eV": 0.82, "below_conduction_band_eV": 0.63}]}, "ground_state": {"method": "r²SCAN", "program": "our DFT code", "energy_above_hull_meV_per_atom": 0, "magnetic_order": "none"}, "notes_on_the_results": {"notes": ["VASP then ran DD-RSH-CAM on two of the defect's structures and on the perfect cell, with the atoms held. Those are the states that were stable in r²SCAN or might become so, and the hybrid hasn't tested any other charge. The valence-band top is the perfect cell's highest level, moved by DD-RSH-CAM's own step from its k-point to the true top, and the gap of 1.4 eV is DD-RSH-CAM's by our DFT code. These values leave out spin–orbit coupling, which narrows the ground state's gap by 0.03 eV. The step from the perfect cell's highest filled level to the valence-band top is 0.21 eV, by two DD-RSH-CAM runs in our DFT code on r²SCAN's structures: the perfect supercell at its one k-point, and the crystal's own cell on a k-mesh. Having only one k-point shifts that level, usually downwards through the exact exchange, and counting the step from it cancels that error. DD-RSH-CAM's share of exact exchange falls from 100% at short range to 10% at long range, which is the inverse of the crystal's electronic permittivity, and is half way between at 0.4 Å. In our tests DD-RSH-CAM gives Cu₂O its measured gap, but makes those of CuCl, CuBr and CuI 0.5 to 0.8 eV too wide.", "As the Fermi level rises through the gap, the defect's charge goes from 0 to −1. (0/−1) lies 0.82 eV above the valence-band top and 0.63 eV below the conduction-band bottom. No positive state was found to be stable in the gap.", "Counting from the valence-band top, the study from r²SCAN's energies, in HSE06's gap of 1.1 eV, has (0/−1) at 0.06 eV. That puts (0/−1) 1.02 eV below HSE06's conduction-band bottom.", "At a charge of −1, it has 4 S at 2.34 Å, where Hg had 4 S at 2.57 Å. At a charge of 0, with one unpaired electron and 86% of the atoms' spin on one Cu, it has 4 S at 2.34 Å, where Hg had 4 S at 2.57 Å.", "Places off the site weren't searched at a charge of −1, and so small an ion may lie lower at one. Only the nearest neighbours are listed, so longer bonds may be left out."]}, "run_times": {"this_property": ["Our DFT code, r²SCAN DFPT permittivity and Born charges with their ground state (8 atoms, 245 k-points, 10×10×10 k-mesh for the density and further k-points of its own for the field's response): 38 s on 16 vCPUs (AMD EPYC).", "Our DFT code, RPA@r²SCAN dielectric matrix at one q-point with its ground state (8 atoms, 4 k-points, 664 empty bands, 150 eV screening cutoff): 10 s on 16 vCPUs (AMD EPYC).", "Our DFT code, DD-RSH-CAM single point (8 atoms, 5×5×5 k-mesh): 39 s on 16 vCPUs (AMD EPYC).", "Our DFT code, DD-RSH-CAM's screened stand-in single point with band energies (8 atoms, 5×5×5 k-mesh, bands at 2 k-points): 69 s on 16 vCPUs (AMD EPYC).", "Our DFT code, HSE06 single point with band energies (8 atoms, 5×5×5 k-mesh, bands at 2 k-points): 45 s on 16 vCPUs (AMD EPYC).", "Our DFT code, r²SCAN single point with band energies (8 atoms, 147 k-points, bands at 4 k-points): 6 s on 4 vCPUs (AMD EPYC).", "Our DFT code, r²SCAN DFPT permittivity and Born charges with their ground state (8 atoms, 75 k-points): 5.3 min on 4 vCPUs (AMD EPYC).", "Our DFT code, r²SCAN DFPT Γ-point phonons with their ground state (8 atoms, 75 k-points): 6.4 min on 16 vCPUs (AMD EPYC).", "pydefect, finite-size charge corrections, 13 runs: 2 to 3 s each on 4 vCPUs (Intel Xeon), summing to 28 s.", "Our DFT code, DD-RSH-CAM single point of the perfect supercell for the step to the valence-band top (48 atoms, 1 k-point): 14 s on 16 vCPUs (Intel Xeon).", "Our DFT code, DD-RSH-CAM single point with band edges for the step to the valence-band top (8 atoms, 125 k-points): 13 s on 16 vCPUs (Intel Xeon).", "Its runs, timed or not, include those on the perfect crystal, and the semilocal search for the defect's structures."]}}